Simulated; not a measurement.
{"formula": "Cu5ZnGe", "space_group": "Cmmm", "property": "Bader charges", "method": {"name": "r²SCAN, with Bader's analysis of the density", "program": "our DFT code", "known_error": "In our tests on over 100 crystals, our DFT code's and VASP's mean charges of an element differed by 0.01 e in the median, and by about 0.3 e at most, in perchlorates, where our DFT code's match a calculation with all the electrons."}, "notes": ["A Bader charge is not an oxidation state: in a salt it's usually smaller, and in an alloy it also counts how the atoms share the space.", "Our own script averages the atoms' charges, and gives any maximum of the density on a bond between two like atoms of a non-metal or metalloid to those atoms.", "Electrons between the atoms, as in an electride, count as an atom's unless the density has a maximum there."], "values": {"mean_charges_e": {"Cu": -0.04, "Zn": 0.25, "Ge": -0.07}, "mean_basin_volumes_Å3": {"Cu": 12.6, "Zn": 13.0, "Ge": 16.4}}, "structure": {"cell": {"a": 4.927, "b": 7.466, "c": 5.031}, "sites": [["Cu", "2a", 0, 0, 0], ["Cu", "8m", 0.25, 0.25, 0.2546], ["Zn", "2d", 0, 0, 0.5], ["Ge", "2b", 0.5, 0, 0]], "relaxed_in": "r²SCAN", "starting_structure": "a calculated one from the Alexandria database"}, "ground_state": {"method": "r²SCAN", "program": "our DFT code", "energy_above_hull_meV_per_atom": 98, "magnetic_order": "none"}, "run_times": {"this_property": ["Our DFT code, r²SCAN single point with Bader charges (7 atoms, 1,024 k-points): 42 s on 4 vCPUs (Intel Xeon)."]}}